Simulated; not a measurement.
{"reaction": "CdH2 → Cd + H2", "what": "Reductive elimination of H–H from cadmium dihydride, in the gas", "about": "Each species is calculated as one uncharged molecule in vacuum, in its lowest form found, whatever its form in a real solid, liquid or vapour. Molecules are chosen to fill series, and some have never been made.", "series": ["Reductive elimination of H–H from MH2, in the gas"], "method": {"program": "The DFT code, in Gaussian basis sets, with all electrons and scalar relativity (X2C).", "structures": "Shapes, conformers and spins were searched with the learned potential OrbMol-v2. The lowest few of each spin were then relaxed in PBE0-D3(BJ), which also gave the harmonic vibrations. That used x2c-TZVPPall on C and H, and the energies' basis on other atoms.", "energies": "Single points on those structures, each with a search for lower electronic states, in x2c-TZVPPall (quadruple zeta from K on) with added diffuse functions, and with no counterpoise correction. Open shells are unrestricted, and so is a singlet where that lowers it. Each species has the spin that is lowest in ωB97M-V, which is the main method. ωB97M(2) is a double hybrid.", "CCSD(T)": "On restricted Hartree–Fock orbitals, in x2c-TZVPPall, plus MP2's change on going to x2c-QZVPPall with added diffuse functions. Hf to Hg instead have cc-pwCVTZ-PP and cc-pwCVQZ-PP, with core potentials. The valence is correlated, with any shells just under it, and the rest is frozen. It isn't extrapolated to a complete basis.", "thermal_terms": "An ideal gas at 1 bar, of rigid rotors with PBE0-D3(BJ)'s unscaled harmonic vibrations. The entropy of modes under about 100 cm⁻¹ is damped by Grimme's formula. Only one conformer counts, so entropies and free energies of floppy molecules are rough. All the methods share these terms, and the spin–orbit shift.", "charges_and_bond_orders": "Intrinsic charges and spin populations come from the DFT code's own form of intrinsic atomic orbitals, and bond orders are Wiberg–Mayer indices in similar orbitals.", "spin_orbit_coupling": "Its shift is that of self-consistent two-component PBE0, in a triple-zeta basis with spin–orbit core potentials on heavy atoms. A light degenerate radical has its first-order lowering instead, and a free F, Cl or Br atom has its hydride's shift plus that lowering (an atom's from the DFT code's built-in PBE atom)."}, "check_against_measurements": "This reaction counts as unchecked, as the check had too few cases like it. On 16 measured enthalpies of reductive elimination (of H2, CH4, SiH4 or a halogen, mostly from groups 13 and 14), ωB97M-V is off by a mean of 11 kJ/mol (3.7%), and passes the marks that were set beforehand.", "check_of_the_search": "Of 139 random reactions that were searched again, with 2.5 times the effort and other random starts, 0 of 263 species and 2 of 32 saddles came out over 4 kJ/mol lower. The largest fall in a barrier was 41 kJ/mol (13%). The reaction enthalpies moved by a mean of 0.1 kJ/mol (0.04%). That leaves out 1 whose repeat hadn't ended.", "doubts": ["Some of these results are doubtful; see the notes after them."], "products_less_reactants": {"enthalpy_at_298_K_kJ_per_mol": {"ωB97M-V": -38.6, "PBE0-D3(BJ)": -46.7, "r²SCAN-D4": -41.4, "ωB97M(2)": -53.6, "CCSD(T)": -64.8}, "agreement": "The 5 values agree on its sign. They span 26 kJ/mol, or 68% of ωB97M-V's.", "its_parts_kJ_per_mol": {"ωB97M-V electronic energy": -41.6, "spin–orbit shift": 0.7, "PBE0-D3(BJ) zero-point energy": -3.1, "heating to 298 K": 5.4}, "PBE0-D3(BJ)_entropy_at_298_K_J_per_mol_K": 89, "ωB97M-V_Gibbs_energy_at_1_bar_kJ_per_mol": {"298 K": -65, "500 K": -84, "700 K": -103}, "D3(BJ)_dispersion's_part_of_PBE0's_value_kJ_per_mol": 1.7}, "barrier": {"path": "One step, in the reactant's spin, in which a hydrogen moves from the centre to the ligand, which leaves. No other mechanism was searched, and one may be faster.", "search": "It's the lowest found in 16 tries with the learned potential OrbMol-v2, refined in ωB97M-V. It was followed downhill to both sides in ωB97M-V too.", "check_against_measurements": "This reaction counts as unchecked, as the check had too few cases like it. A check on 9 measured activation energies (of β-hydride elimination from alkyls of B, Al and Ga, and of the decay of SiH4, Si2H6 and GeH4) missed its marks, as only 5 gave a saddle in PBE0. With ωB97M-V added for such saddles, 9 of the same cases give one, and ωB97M-V is off by a mean of 10 kJ/mol (6.3%), and most on Si2H6, whose saddle lies under its products. Its changes between like molecules are 83% off, and too few are clear for a verdict.", "notes": ["PBE0-D3(BJ) gave no saddle here that could be followed down to both sides, so for this barrier the structures and vibrations of the saddle and the reactants are ωB97M-V's."], "from_the_separate_reactants_to_the_saddle_without_tunnelling": {"enthalpy_at_298_K_kJ_per_mol": {"ωB97M-V": 312.7, "PBE0-D3(BJ)": 290.9, "r²SCAN-D4": 279.8, "ωB97M(2)": 311.3}, "agreement": "The 4 values agree on its sign. They span 33 kJ/mol, or 11% of ωB97M-V's.", "no_value": {"CCSD(T)": "A species has opposed spins, which this run wasn't set up to hold."}, "its_parts_kJ_per_mol": {"ωB97M-V electronic energy": 330.5, "spin–orbit shift": 0.0, "ωB97M-V zero-point energy": -19.2, "heating to 298 K": 1.5}, "ωB97M-V_entropy_at_298_K_J_per_mol_K": 24, "ωB97M-V_Gibbs_energy_at_1_bar_kJ_per_mol": {"298 K": 306, "500 K": 301, "700 K": 296}, "D3(BJ)_dispersion's_part_of_PBE0's_value_kJ_per_mol": -0.2}, "saddle_in_ωB97M-V_with_PBE0's_charges_and_orders": {"imaginary_wavenumber_cm⁻¹": 435, "breaking": [{"bond": "Cd–H", "length_Å": 1.955, "order": 0.16}, {"bond": "Cd–H", "length_Å": 1.778, "order": 0.55}], "forming": [{"bond": "H–H", "length_Å": 1.776, "order": 0.25}], "moving_hydrogen's_intrinsic_charge_e": -0.22, "centre's_intrinsic_charge_e": 0.71, "atoms_Å": "Cd 0.000 0.000 0.000; H 0.311 -0.262 1.913; H -1.309 -0.146 1.195"}}, "rates": {"method": "Transition-state theory for this one path, with no tunnelling or recrossing. It's capped where the step or its reverse would outrun the collisions of hard spheres 5 Å across. It's the forward rate alone, in the high-pressure limit, so a small molecule at a reactor's pressure can be far slower, and a surface far faster. The rates aren't checked against measurements, and an error of 10 kJ/mol changes one 8-fold at 300 °C. The methods share their entropies, whose error can be tenfold too, and isn't in the spread.", "200 °C": {"log10_of_the_rate_per_s": {"ωB97M-V": -20.3, "PBE0-D3(BJ)": -17.9, "r²SCAN-D4": -16.7, "ωB97M(2)": -20.1}, "spread_across_methods_in_powers_of_ten": 3.6, "in_ωB97M-V": {"set_by": "the saddle", "ΔH_kJ_per_mol": 313, "log10_of_the_prefactor_of_exp(−ΔH/RT)_per_s": 14.3}}, "300 °C": {"log10_of_the_rate_per_s": {"ωB97M-V": -14.2, "PBE0-D3(BJ)": -12.2, "r²SCAN-D4": -11.2, "ωB97M(2)": -14.1}, "spread_across_methods_in_powers_of_ten": 3.0, "in_ωB97M-V": {"set_by": "the saddle", "ΔH_kJ_per_mol": 313, "log10_of_the_prefactor_of_exp(−ΔH/RT)_per_s": 14.3}}, "400 °C": {"log10_of_the_rate_per_s": {"ωB97M-V": -9.9, "PBE0-D3(BJ)": -8.2, "r²SCAN-D4": -7.3, "ωB97M(2)": -9.8}, "spread_across_methods_in_powers_of_ten": 2.6, "in_ωB97M-V": {"set_by": "the saddle", "ΔH_kJ_per_mol": 313, "log10_of_the_prefactor_of_exp(−ΔH/RT)_per_s": 14.4}}}, "species": [{"species": "CdH2", "name": "cadmium dihydride", "formula": "H2Cd", "spin": "singlet", "starts_relaxed": {"by the learned potential": 8, "by DFT, until clearly higher": 3}, "in_PBE0-D3(BJ)": {"bonds_to_the_centre": [{"ligand": "H", "count": 2, "distances_Å": {"Cd–H": 1.678}, "bond_order": 0.51, "relaxed_force_constant_N_per_m": 196, "ligand's_intrinsic_charge_e": -0.5}], "angles_degrees": {"H–Cd–H": [180]}, "centre's_charge_e": {"intrinsic": 0.99, "Bader": 0.65}, "dipole_moment_D": 0.0, "highest_filled_level_eV": -7.82, "orbital_gap_eV": 6.98, "zero_point_energy_kJ_per_mol": 29.4, "entropy_at_298_K_J_per_mol_K": 209, "strongest_harmonic_infrared_bands_[cm⁻¹,km/mol]": [[632, 286], [1820, 372]], "atoms_Å": "Cd 0.000 0.000 0.000; H 1.564 -0.180 0.581; H -1.563 0.181 -0.581"}}, {"species": "Cd", "name": "cadmium atom", "formula": "Cd", "spin": "singlet", "spins_tried": ["singlet", "triplet"], "in_PBE0-D3(BJ)": {"dipole_moment_D": 0.0, "highest_filled_level_eV": -6.33, "orbital_gap_eV": 5.69, "zero_point_energy_kJ_per_mol": 0.0, "entropy_at_298_K_J_per_mol_K": 168, "atoms_Å": "Cd 0.000 0.000 0.000"}}, {"species": "H2", "name": "hydrogen", "formula": "H2", "smiles": "[H][H]", "spin": "singlet"}], "notes_on_the_results": {"doubts": ["ωB97M-V's reaction energy is 26 kJ/mol above CCSD(T)'s -68 (both electronic), so the main value is unsure.", "In ωB97M-V, the saddle is a mixture of spins (⟨S²⟩ is 1.00, against 0.00 for a pure singlet), and its energy isn't corrected for that.", "The DFT code warned of the saddle in CCSD(T) (excited root, other roots), so that method's value is less sure."]}, "run_times": ["search over shapes, conformers and spins, with the learned potential OrbMol-v2, 2 runs (2 to 3 atoms): 10 to 13 s each on 4 vCPUs (AMD EPYC).", "PBE0-D3(BJ) relaxations and vibrations, in the DFT code, 3 runs (1 to 3 atoms): 3 to 37 s each on 4 vCPUs (AMD EPYC).", "single points in four functionals, with PBE0's charges and bond orders, in the DFT code, 5 runs (1 to 3 atoms): 10 to 40 s each on 4 vCPUs (AMD EPYC).", "PBE0 single points without and with spin–orbit coupling, in the DFT code, 5 runs (1 to 3 atoms): 3 to 27 s each on 4 vCPUs (AMD EPYC).", "CCSD(T) in a triple-zeta basis, and MP2 in a quadruple-zeta one, in the DFT code, 5 runs (1 to 3 atoms): 3 to 17 s each on 4 vCPUs (AMD EPYC).", "search for the saddle point, with the learned potential OrbMol-v2 (3 atoms): 58 s on 4 vCPUs (AMD EPYC).", "PBE0-D3(BJ) saddle search and vibrations, in the DFT code (3 atoms): 120 s on 4 vCPUs (AMD EPYC).", "ωB97M-V saddle search, relaxations and vibrations, in the DFT code (3 atoms): 374 s on 4 vCPUs (AMD EPYC)."]}